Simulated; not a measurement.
{"formula": "LiNb3O8", "space_group": "P2_1/c", "property": "relaxed structure and ground state", "method": {"name": "B3LYP", "program": "dft", "in_general": "The crystal is relaxed with density functional theory in a plane-wave PAW code, using B3LYP, a hybrid functional that was fitted to molecules, with a fifth of exact exchange, with spin. DFT starts from a learned potential's guess (PET-MAD or PET-OMat) where that lies near the starting structure, and from the starting structure too where the guess goes far. A few collinear magnetic orders are tried wherever a moment survives, and the relaxation keeps the starting symmetry unless such an order lowers it. All this is at 0 K, for perfectly ordered crystals, without zero-point energy, spin–orbit coupling, a Hubbard U or long-range dispersion forces. Here r²SCAN relaxes each crystal first and searches its magnetic orders. B3LYP then relaxes it again on a coarser k-mesh, and its energy is corrected to the usual mesh by the change that r²SCAN shows between the two. In HSE06, where we tested it, that leaves an error of about 2 meV per atom in an insulator, and up to 20 in a metal. Where both functionals give a crystal no moments and a gap of over 0.15 eV, and r²SCAN shows that the coarser mesh displaces its structure, that is corrected in the same way."}, "structure": {"cell": {"a": 7.58, "b": 5.06, "c": 15.467, "beta": 106.76}, "sites": [["Li", "4e", 0.2211, 0.2414, 0.0726], ["Nb", "4e", 0.0175, 0.737, 0.1652], ["Nb", "4e", 0.2529, 0.7406, 0.4252], ["Nb", "4e", 0.4947, 0.2296, 0.3322], ["O", "4e", -0.004, 0.0549, 0.0987], ["O", "4e", 0.0816, 0.5885, 0.7824], ["O", "4e", 0.1457, 0.059, 0.4489], ["O", "4e", 0.2334, 0.601, 0.1543], ["O", "4e", 0.2849, 0.0849, 0.8465], ["O", "4e", 0.3497, 0.6064, 0.5383], ["O", "4e", 0.4196, 0.064, 0.2211], ["O", "4e", 0.4577, 0.5779, 0.899]], "relaxed_in": "B3LYP", "starting_structure": "a measured one from the Crystallography Open Database", "before_relaxation": {"space_group": "P2_1/c", "cell": {"a": 7.457, "b": 5.033, "c": 15.262, "beta": 107.34}, "sites": [["Li", "4e", 0.2403, 0.2327, 0.0799], ["Nb", "4e", 0.0167, 0.7424, 0.1646], ["Nb", "4e", 0.2508, 0.7451, 0.4249], ["Nb", "4e", 0.4917, 0.2304, 0.3315], ["O", "4e", 0.0005, 0.0598, 0.0989], ["O", "4e", 0.0852, 0.5886, 0.7843], ["O", "4e", 0.1472, 0.0613, 0.4515], ["O", "4e", 0.2354, 0.6, 0.1558], ["O", "4e", 0.2775, 0.0855, 0.8449], ["O", "4e", 0.3551, 0.6077, 0.5389], ["O", "4e", 0.4154, 0.0674, 0.2183], ["O", "4e", 0.4625, 0.5796, 0.8994]]}}, "values": {"volume_Å3_per_atom": 11.83, "density_g_per_cm3": 4.84, "formation_energy_eV_per_atom": -2.911, "band_gap_eV": 4.96, "least_direct_gap_eV": 5.0, "magnetic_order": "none"}, "measured": ["Measured at an unlisted temperature: a = 7.457 Å, b = 5.033 Å, c = 15.262 Å and β = 107.34° (Acta Chemica Scandinavica, 1971; COD 9015591). The relaxed volume is 3.9% larger. In the measured cell, the relaxed fractional coordinates put every atom within 0.16 Å of its measured place."], "notes_on_the_results": {"notes": ["Relaxed LiNb₃O₈: space group P2_1/c, 48 atoms in the primitive cell, 11.83 Å³ per atom, 4.84 g/cm³", "Neighbours: Li has 6 O (4 at 2.09 to 2.20 and 2 at 2.52 Å) [LiO₆ octahedron, uneven bonds, angles 71 to 112°]. Nb1 and Nb2 have 6 O (5 at 1.82 to 2.10 and 1 at 2.38 to 2.42 Å) [NbO₆ octahedron, uneven bonds, angles 73 to 105°]. Nb3 has 6 O at 1.85 to 2.17 Å [NbO₆ octahedron, uneven bonds, angles 77 to 107°]. O1 and O3 have 2 Nb at 1.89 to 2.05 Å and 1 Li at 2.09 Å. O2 and O5 have 3 Nb (2 at 1.91 to 2.10 and 1 at 2.38 to 2.42 Å, the nearest two 134 to 135° apart). O4 and O6 have 2 Nb (1 at 1.82 to 1.83 and 1 at 2.11 to 2.17 Å) and 1 Li at 2.15 to 2.20 Å. O7 and O8 have 2 Nb at 1.85 to 2.07 Å (134 to 138° apart) and 1 Li at 2.52 Å. The shortest Nb–Nb distance is 3.29 Å and Li–Nb 3.33 Å.", "Formation energy: −2.911 eV per atom, from bcc Li (space group Im-3m), bcc Nb (space group Im-3m) and O₂ molecules.", "Magnetism: no moments.", "r²SCAN had relaxed the crystal to 11.48 Å³ per atom.", "Band gap (B3LYP): 4.96 eV, indirect, from the zone-boundary point k = (0.5, 0, 0) to a point near k = (0, 0.26, 0). The least direct gap is 5.00 eV, at Γ. On this structure r²SCAN's gap is 3.61 eV, and its least direct gap is 3.65 eV. Here k is in the reciprocal axes of the conventional cell."]}, "run_times": {"this_calculation": ["The learned potential PET-MAD, first guess at the structure, which DFT may not use (48 atoms): 13 s on 4 vCPUs (Intel Xeon).", "r²SCAN single point, 2 runs (48 atoms): 15 s (9 k-points) and 27 s (18 k-points, spin-polarised) on 4 vCPUs (Intel Xeon).", "r²SCAN single point (48 atoms, 80 k-points): 3 s on one H100 GPU.", "r²SCAN single point (48 atoms, 64 k-points): 17 s on 16 vCPUs (AMD EPYC).", "r²SCAN relaxation (48 atoms, 18 k-points, 6 steps): 19 s on 16 vCPUs (Intel Xeon).", "B3LYP relaxation (48 atoms, 9 k-points, 9 steps): 1.9 min on 16 vCPUs (AMD EPYC).", "r²SCAN single point with band energies, 2 runs (48 atoms, 18 k-points): 11 s (bands at 19 k-points) and 18 s (bands at 55 k-points) on 16 vCPUs (AMD EPYC).", "B3LYP single point with band energies (48 atoms, 8 k-points, bands at 2 k-points): 48 s on 16 vCPUs (AMD EPYC).", "Together these used 65 vCPU-minutes and 3 s of an H100."]}}